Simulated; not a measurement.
{"material": "amorphous Al₃₈Nb₁₁Te₅₁ oxide", "nominal_atomic_percent": {"Al": 13.26, "Nb": 3.84, "O": 65.1, "Te": 17.8}, "how_its_cells_were_made": "The learned potential PET-MAD-S 1.6 cooled 6 melts of about 101 atoms (starting temperature 3100 to 3400 K) at 68 to 76 K/ps, with its pressure corrected to DFT's, to 45% of their starting temperature, and then to 300 K in a few ps. VASP, in r²SCAN+rVV10 without spin, then relaxed each glass's atoms and volume at 0 K. Springs kept the hot anions from pairing. So fast a quench leaves more disorder than a real glass has, and the composition may really crystallise or unmix.", "cell": "Number 1 of 6. One cell's values scatter about the glass's.", "atoms_in_the_cell": {"Al": 14, "Nb": 4, "O": 67, "Te": 18}, "structure": {"method": "A learned potential's quench, last relaxed in r²SCAN+rVV10 by our DFT code.", "cubic_cell_side_angstrom": 11.176, "positions_angstrom": {"Al": [[10.05, 5.65, 6.1], [3.02, 7.07, 2.46], [9.41, 2.85, 5.21], [8.07, 5.6, 8.16], [4.09, 1.95, 4.88], [4.86, 8.99, 0.71], [4.91, 6.05, 0.35], [0.36, 8.54, 1.08], [7.91, 2.55, 9.18], [5.52, 4.38, 8.56], [4.21, 0.93, 1.68], [2.97, 8.94, 7.67], [8.64, 0.77, 6.72], [6.72, 0.24, 11.03]], "Nb": [[0.08, 11.07, 3.37], [0.7, 5.42, 0.69], [2.47, 10.65, 10.33], [5.01, 4.81, 3.75]], "O": [[3.65, 9.31, 10.65], [3.74, 1.27, 3.33], [9.64, 2.71, 9.54], [3.22, 0.76, 0.25], [0.23, 4.38, 5.59], [7.35, 8.68, 7.84], [5.72, 7.35, 10.57], [0.59, 4.98, 2.8], [7.9, 7.33, 1.03], [5.06, 2.58, 8.42], [3.85, 4.78, 8.01], [7.56, 10.57, 5.9], [10.79, 9.41, 4.83], [5.23, 4.57, 10.35], [5.64, 1.31, 5.42], [9.99, 8.34, 8.63], [6.21, 6.12, 7.87], [9.91, 6.44, 4.44], [3.19, 8.16, 3.82], [7.3, 4.02, 8.44], [10.24, 7.92, 2.38], [0.88, 1.21, 2.09], [8.62, 6.58, 6.8], [1.0, 9.89, 0.01], [8.78, 4.5, 5.16], [0.86, 0.64, 4.97], [1.46, 7.14, 1.64], [4.73, 8.69, 7.55], [3.14, 5.51, 0.09], [0.92, 1.35, 10.26], [1.48, 8.9, 8.77], [9.95, 4.88, 7.82], [9.51, 11.03, 3.16], [3.38, 5.51, 3.17], [6.0, 1.1, 1.41], [8.14, 10.81, 10.08], [0.08, 7.11, 6.27], [4.36, 7.46, 1.42], [0.91, 9.64, 2.52], [0.68, 4.55, 9.84], [4.52, 6.24, 5.63], [8.2, 1.58, 5.09], [5.31, 9.88, 4.53], [6.6, 5.65, 4.45], [2.28, 9.77, 6.2], [9.9, 0.64, 0.57], [5.92, 3.15, 3.2], [10.45, 2.66, 3.78], [8.23, 6.24, 9.79], [0.34, 7.23, 10.73], [4.11, 3.69, 5.01], [6.44, 9.75, 0.57], [1.74, 3.57, 0.84], [7.43, 1.31, 7.96], [10.2, 5.14, 0.78], [9.8, 9.16, 0.37], [7.84, 7.62, 3.61], [9.58, 10.63, 7.45], [4.36, 2.9, 1.02], [2.96, 10.83, 8.41], [5.45, 0.17, 9.77], [2.64, 7.15, 7.46], [4.18, 10.21, 2.0], [9.81, 2.21, 6.82], [5.62, 5.15, 1.76], [7.15, 2.04, 10.66], [3.06, 1.39, 6.22]], "Te": [[6.32, 3.13, 1.25], [11.01, 3.42, 8.47], [1.63, 0.3, 6.72], [9.07, 8.84, 6.92], [0.91, 3.6, 3.98], [0.06, 2.08, 0.6], [6.83, 0.27, 4.41], [6.0, 7.64, 6.68], [8.52, 8.75, 2.17], [8.3, 5.7, 3.58], [3.28, 3.68, 10.72], [7.53, 7.87, 10.37], [0.24, 7.73, 4.39], [3.03, 5.56, 6.55], [5.48, 0.81, 8.04], [0.47, 7.31, 8.81], [3.56, 10.01, 3.84], [9.97, 10.61, 10.27]]}}, "density": {"method": "The volume that VASP's r²SCAN+rVV10 gave after the learned potential's quench.", "known_error": "It was 4% from the measured density (root mean square) in 45 oxide glasses and dense films.", "g_per_cm3": 4.9}, "thermal_conductivity": {"method": "Calculated by the harmonic theory of Allen and Feldman, in r²SCAN+rVV10 without spin, by our plane-wave PAW DFT code. That relaxed the cell's atoms again at its volume, to 0.003 eV/Å, and found its force constants by perturbation theory, at 500 eV and Γ. They were interpolated to 4×4×4 wavevectors, with the long-ranged forces of the Born charges. A mode's diffusivity sums its couplings to the others by the heat flux, and we gave that sum's delta function a Gaussian's standard deviation of 1.1 meV, which is four spacings of the lower half of the modes. The modes have Bose–Einstein statistics, and the structure is frozen at every temperature. Anharmonicity, the long free paths of sound waves, any electrons' heat and a film's interfaces are left out.", "known_error": "It usually reads low, and it failed its check on films. For about 55 bulk oxide glasses at room temperature, it gave a median 0.8 of the measured value, and 0.65 to 1.1 for eight in ten. About a quarter of those were measured as diffusivities, which we multiplied by our own heat capacities. For 19 oxide and nitride films the median was 0.8 too, but that range was 0.5 to 1.6, and it predicted the changes between one laboratory's films no better than assuming none. In–Zn and In–Ga–Zn oxides read 0.45 to 0.75, and no oxide of Hf or Zr could be checked. Other temperatures are nearly unchecked, and the cold values can be much lower still, as Si₃N₄'s was at 100 K.", "at_300_k_w_per_m_k": 0.692, "along_x_y_and_z_at_300_k_w_per_m_k": [0.627, 0.771, 0.677], "by_temperature_w_per_m_k": {"100 K": 0.345, "150 K": 0.476, "200 K": 0.572, "250 K": 0.641, "300 K": 0.692, "400 K": 0.757, "500 K": 0.795, "600 K": 0.818}}, "dielectric_response": {"method": "Perturbation theory in r²SCAN+rVV10 by our DFT code, on a shifted 2×2×2 mesh, with the ions' part from the harmonic modes at Γ. One soft mode can dominate that part in a cell.", "known_error": "These weren't themselves checked against measurements. In 356 oxide cells both constants were a median 2% above those of a method in VASP, whose static constant erred by about 25% against measured oxides. That one was 1.6 to 1.8 times too high for five of nine films with much La or Zr, and only 0.4 to 0.6 of the four highest measured constants, those of Nb₂O₅, SrTa₂O₆, LaLuO₃ and a bismuth borate.", "electronic_dielectric_constant": 4.0, "static_dielectric_constant": 15.1, "mean_born_charges_e": {"Al": 3.13, "Nb": 5.28, "O": -2.08, "Te": 4.15}}, "run_times": ["r²SCAN+rVV10 relaxation, perturbation theory with a field and Allen–Feldman sums in our DFT code (103 atoms): 580 s on 16 vCPUs (AMD EPYC)."]}